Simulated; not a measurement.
{"formula": "Tl3IBr2", "space_group": "P-3m1", "property": "refractive index and optical absorption", "method": {"name": "r²SCAN+rVV10 by independent particles, moved to HSE06's gap, without excitons, local fields, phonons or spin–orbit coupling", "program": "dft", "known_error": "In our tests on 54 crystals with direct gaps over 1.2 eV, it missed the refractive index measured below the gap by 3% on average, while Abbe numbers were about a quarter too high, and absorption near the edge was often only half the measured."}, "notes": ["The onsets share the error of HSE06's gap. In our tests on ten halides of Tl or Pb, HSE06 without spin–orbit coupling missed the measured gap by 0.3 eV on average, either way.", "In our tests on five halides of Tl or Pb, HSE06's gap with the coupling was 0.4 to 1.0 eV narrower than the measured one.", "The remaining notes are on the crystal's structure and ground state.", "Without spin–orbit coupling, the gap in r²SCAN+rVV10 of a halide of Tl or Pb is typically about 10% too narrow.", "With spin–orbit coupling a gap in r²SCAN+rVV10 is usually too narrow, so it needn't be nearer the real one than the gap without."], "caution": "Some of these results are doubtful; see the notes after them.", "structure": {"cell": {"a": 4.773, "c": 11.507}, "sites": [["Tl", "1a", 0, 0, 0], ["Tl", "2d", "1/3", "2/3", 0.3169], ["I", "1b", 0, 0, 0.5], ["Br", "2d", "1/3", "2/3", 0.8411]], "relaxed_in": "r²SCAN+rVV10", "starting_structure": "a guess, made by putting other elements into another crystal's structure, and relaxing or resizing it with learned potentials"}, "values": {"refractive_index_at_long_wavelengths": 2.28, "electronic_permittivity": 5.2, "refractive_index_at_589_nm": 2.44, "birefringence_at_long_wavelengths": 0.004, "birefringence_at_589_nm": 0.004, "abbe_number": null, "onset_of_direct_absorption_at_1_per_μm_eV": 2.7, "onset_above_band_gap_eV": 0.06, "onset_of_direct_absorption_at_10_per_μm_eV": 3.58, "direct_absorption_at_589_nm_per_μm": 0, "efficiency_of_an_ideal_solar_cell_0.5_μm_thick_by_direct_absorption_percent": 8.4}, "ground_state": {"method": "r²SCAN+rVV10", "program": "dft", "energy_above_hull_meV_per_atom": 30, "magnetic_order": "none"}, "notes_on_the_results": {"notes": ["Every transition is moved up by 0.38 eV, which makes the least direct gap 2.64 eV, as in HSE06. That is also its band gap.", "The transition across r²SCAN+rVV10's least direct gap, at A, is allowed: its Kane energy 2|p|²/m is 1.22 eV, as a mean over polarisations (0.00 across c and 3.7 along c).", "The polarisations' onsets lie close together: their spread, from where one reaches 1 per μm to where all do, is 0.02 eV.", "Up to 10 eV, the mean ε₂, smoothed by 0.1 eV, has peaks of 13 at 5.2 eV and 3.1 at 9.0 eV.", "The mean index rises by 0.1572 from 656 to 486 nm, for an Abbe number of 9.2, which doesn't count, since the crystal absorbs at or near those wavelengths.", "Sunlight (AM1.5G) offers 4.7 mA/cm² above the band gap of 2.64 eV, of which a film 500 nm thick on a mirror, with no reflection at its front, absorbs 3.9. With only the radiative loss of a perfect absorber with that gap, a film's efficiency would be 8.4%.", "Spin–orbit coupling, which is left out, narrows the least direct gap by 0.31 eV, and may move the onsets by as much. A solar cell's efficiency could be far from this one."]}, "run_times": {"this_property": ["HSE06 single point with band energies (6 atoms, 50 k-points, bands at 2 k-points): 27 s on 16 vCPUs (Intel Xeon).", "r²SCAN+rVV10 single point with independent-particle optics (6 atoms, 72 k-points, 74 bands, k·p interpolation between the k-points): 39 s on 4 vCPUs (Intel Xeon).", "r²SCAN+rVV10 single point with independent-particle optics (6 atoms, 72 k-points, 1 k-point for the optics, 14 empty bands): 20 s on 4 vCPUs (Intel Xeon).", "Together these used 11 vCPU-minutes."]}}